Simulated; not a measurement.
{"formula": "SrTiO3", "space_group": "R-3c", "property": "point defect", "of": {"defect": "F on O's site"}, "method": {"name": "HSE06 supercell at one k-point, with the atoms held where r²SCAN left them after a search in PBEsol, and corrected for its size", "program": "VASP 6.6.1, with our DFT code for the band gap and the permittivities, and pydefect 0.10.1 for the correction", "known_error": "Twenty donors' levels were 0.13 eV from measured ones on average, but the eight deeper than 0.1 eV were 0.3 off and the worst 1.2."}, "notes": ["Charges from +1 to −1 were calculated, in a supercell of 60 atoms whose images lie 9.6 Å apart. There, at one mean-value k-point, away from Γ, VASP relaxed nine defect structures with PBEsol, and then, with r²SCAN, the best at each charge that the defect held. A relaxation stops, often at its first step in the second functional, once it is predicted to gain under 4 meV more in the first or 8 meV in the second, and that gain is counted. One that runs out of steps may have up to 50 meV left. The size correction (after Kumagai and Oba) uses a static permittivity taken as over 200. In our DFT code's perturbation theory with r²SCAN a polar vibration is imaginary, at 92i cm⁻¹, so the crystal has no static permittivity of its own, and that vibration is taken as real and very soft.", "Only the nearest neighbours are listed, so longer bonds may be left out.", "A shallow level's depth isn't the hybrid's own, since the model takes its mass and permittivity from the study in r²SCAN. In such a compound of Ti, HSE06's gap may be too wide as well as too narrow, and the levels' depths err with it.", "The remaining notes are on the crystal's structure and ground state.", "The gap in r²SCAN is typically 20 to 30% too narrow, by our tests."], "caution": "Some of these results are doubtful; see the notes after them.", "structure": {"cell": {"a": 5.526, "c": 13.518}, "sites": [["Sr", "6a", 0, 0, 0.25], ["Ti", "6b", 0, 0, 0], ["O", "18e", 0.4815, 0, 0.25]], "relaxed_in": "r²SCAN", "starting_structure": "a calculated one from the Open Quantum Materials Database"}, "values": {"host_band_gap_eV": 3.4, "stable_charges": [1, 0], "transition_levels": [{"charges": "+1/0", "above_valence_band_eV": 3.4, "below_conduction_band_eV": 0.0, "kind": "shallow donor"}]}, "ground_state": {"method": "r²SCAN", "program": "our DFT code", "energy_above_hull_meV_per_atom": 0, "magnetic_order": "none"}, "notes_on_the_results": {"notes": ["By its imaginary polar vibration the perfect crystal would distort at 0 K, and these numbers are for the undistorted form.", "VASP then ran HSE06 on two of the defect's structures and on the perfect cell, with the atoms held. Those are the states that were stable in r²SCAN or might become so, and the hybrid hasn't tested any other charge. The valence-band top is the perfect cell's highest level, moved by r²SCAN's step from its k-point to the true top, and the gap of 3.4 eV is HSE06's by our DFT code.", "As the Fermi level rises through the gap, the defect's charge goes from +1 to 0. (+1/0) is shallow: no deeper state of its electron was found, and a hydrogen-like model with a calculated band mass of 0.86 free-electron masses binds it by under 0.01 eV. No negative state was found to be stable in the gap.", "Counting from the valence-band top, the study from r²SCAN's energies, in the same gap, has (+1/0) shallow, under 0.01 eV from the conduction-band bottom by a hydrogen-like model.", "At a charge of +1, it has 2 Ti at 2.10 Å and 4 Sr at 2.65 to 2.90 Å, where O had 2 Ti at 1.96 Å and 4 Sr at 2.66 to 2.87 Å.", "In HSE06 some of the charge is in a band at a charge of 0, so that state is left out.", "At a charge of −1 the extra electrons spread widely from each of the search's usual starting structures that settled in PBEsol, whose conduction band lies too low. So three distorted starting structures were relaxed again at a k-point where that band lies 0.13 eV higher. None gave a settled structure with those electrons localised in the gap. A DX centre isn't ruled out.", "These further numbers aren't settled. A state at a charge of 0 isn't counted, since some of the charge is in a band. If it is counted, then by HSE06's own states, at +1 and 0, (+1/0) lies 0.13 eV inside the conduction band. The energy of so spread an electron depends on the cell. At its one k-point, the perfect crystal's lowest empty level lies 0.35 eV above the conduction-band bottom, and the electron gains up to 0.18 eV by exchange with itself."]}, "run_times": {"this_property": ["Our DFT code, r²SCAN single point, 2 runs (10 atoms): 6 s (4×4×4 k-mesh) and 6 s (7×7×7 k-mesh) on 4 vCPUs (AMD EPYC).", "Our DFT code, HSE06 single point (10 atoms, 4×4×4 k-mesh): 10 s on 16 vCPUs (AMD EPYC).", "Our DFT code, r²SCAN single point with band energies (10 atoms, 243 k-points, bands at 4 k-points): 7 s on 4 vCPUs (AMD EPYC).", "Our DFT code, r²SCAN DFPT Γ-point phonons, permittivity and Born charges with their ground state (10 atoms, 5×5×5 k-mesh, further k-points of its own for the field's response): 19 s on 16 vCPUs (AMD EPYC).", "pydefect, finite-size charge corrections, 10 runs: 2 to 4 s each on 4 vCPUs, summing to 27 s.", "Its runs, timed or not, include those on the perfect crystal, and the semilocal search for the defect's structures."]}}